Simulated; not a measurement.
{"formula": "RbBaTaS4", "space_group": "Pnma", "property": "phonon spectrum", "method": {"name": "harmonic phonons by finite displacements in r²SCAN+rVV10", "program": "Our DFT code for the forces and phonopy 4.13 for the interpolation, with our own scripts for the force constants and sums", "known_error": "In our tests of r²SCAN, 11 of 136 crystals with a measured structure had an imaginary mode, and in 7 crystals whose lowest mode was at 20i to 73i cm⁻¹, VASP's lay within 9 cm⁻¹ of it."}, "notes": ["The force constants are from frozen waves at 8 distinct wavevectors, on a superlattice that is at least 14 Å across.", "The LO–TO splitting is from Born charges and ε∞ found by perturbation theory in our DFT code with r²SCAN.", "The optical frequencies at Γ are without the shift of the longitudinal modes.", "The zone's boundary is listed only where a wave doubles the cell.", "The dispersion's lines are in the reciprocal axes of the conventional cell, and run from Γ up to the wave that doubles the primitive cell. A point with * is interpolated, which is least sure for the lowest branches, and can make a real mode imaginary. At ζ = 0 the longitudinal modes have their shift for that direction.", "A negative frequency is an imaginary one.", "Wavevectors q are in the reciprocal axes of the conventional cell.", "The values leave out spin–orbit coupling.", "The remaining notes are on the crystal's structure and ground state.", "The gap in r²SCAN+rVV10 is typically 20 to 30% too narrow, by our tests."], "caution": "Some of these results are doubtful; see the notes after them.", "structure": {"cell": {"a": 9.342, "b": 7.019, "c": 12.456}, "sites": [["Rb", "4c", 0.1358, 0.25, 0.0897], ["Ba", "4c", 0.4792, 0.25, 0.8245], ["Ta", "4c", 0.2306, 0.25, 0.4211], ["S", "4c", 0.3065, 0.25, 0.5941], ["S", "4c", 0.4878, 0.25, 0.0863], ["S", "8d", 0.1826, 0.0099, 0.8375]], "relaxed_in": "r²SCAN+rVV10", "starting_structure": "a calculated one from the Materials Project"}, "values": {"has_imaginary_modes": true, "most_imaginary_frequency_cm-1": -18, "most_imaginary_at": "Γ", "highest_frequency_cm-1": 476, "optical_frequencies_at_gamma_cm-1": [-18, 17, 31, 32, 34, 40, 40, 40, 46, 48, 49, 51, 53, 54, 57, 61, 62, 65, 65, 67, 73, 73, 76, 77, 80, 82, 87, 89, 91, 92, 92, 96, 99, 100, 102, 103, 103, 106, 107, 108, 109, 114, 115, 119, 126, 154, 158, 159, 162, 164, 165, 167, 168, 168, 171, 172, 174, 179, 180, 182, 182, 192, 194, 196, 198, 419, 428, 429, 430, 431, 431, 431, 432, 435, 442, 442, 453, 468, 469, 471, 474], "highest_longitudinal_frequency_at_gamma_cm-1": 476, "frequencies_at_zone_boundary_cm-1": {"q = (1/2, 0, 0)": [-15, -15, 32, 32, 32, 32, 34, 34, 46, 46, 49, 49, 52, 52, 53, 53, 56, 56, 63, 63, 63, 63, 72, 72, 75, 75, 83, 83, 84, 84, 86, 86, 88, 88, 93, 93, 96, 96, 103, 103, 108, 108, 109, 109, 114, 114, 126, 126, 155, 155, 159, 159, 167, 167, 168, 168, 169, 169, 170, 170, 180, 180, 185, 185, 195, 195, 197, 197, 423, 423, 430, 430, 432, 432, 434, 434, 448, 448, 448, 448, 468, 468, 473, 473], "q = (0, 0, 1/2)": [-13, -13, 24, 24, 30, 30, 40, 40, 41, 41, 45, 45, 45, 45, 55, 55, 56, 56, 60, 60, 62, 62, 64, 64, 76, 76, 77, 77, 82, 82, 88, 88, 96, 96, 99, 99, 102, 102, 104, 104, 105, 105, 110, 110, 116, 116, 124, 124, 158, 158, 161, 161, 165, 165, 169, 169, 169, 169, 173, 173, 180, 180, 183, 183, 194, 194, 196, 196, 423, 423, 430, 430, 432, 432, 433, 433, 441, 441, 454, 454, 470, 470, 474, 474], "q = (1/2, 0, 1/2)": [16, 16, 28, 28, 36, 36, 39, 39, 40, 40, 46, 46, 51, 51, 56, 56, 57, 57, 61, 61, 68, 68, 73, 73, 77, 77, 80, 80, 84, 84, 84, 84, 92, 92, 93, 93, 97, 97, 104, 104, 106, 106, 107, 107, 111, 111, 123, 123, 157, 157, 161, 161, 166, 166, 169, 169, 169, 169, 170, 170, 180, 180, 185, 185, 194, 194, 197, 197, 424, 424, 430, 430, 432, 432, 433, 433, 448, 448, 449, 449, 468, 468, 472, 472], "q = (0, 1/2, 1/2)": [29, 29, 35, 35, 41, 41, 46, 46, 49, 49, 50, 50, 52, 52, 58, 58, 64, 64, 65, 65, 67, 67, 70, 70, 80, 80, 85, 85, 85, 85, 87, 87, 89, 89, 96, 96, 106, 106, 106, 106, 113, 113, 118, 118, 120, 120, 124, 124, 155, 155, 159, 159, 163, 163, 166, 166, 170, 170, 170, 170, 183, 183, 184, 184, 187, 187, 188, 188, 421, 421, 425, 425, 431, 431, 435, 435, 452, 452, 461, 461, 461, 461, 471, 471], "q = (0, 1/2, 0)": [29, 29, 37, 37, 43, 43, 45, 45, 47, 47, 51, 51, 56, 56, 59, 59, 63, 63, 65, 65, 70, 70, 72, 72, 74, 74, 83, 83, 86, 86, 91, 91, 92, 92, 99, 99, 103, 103, 107, 107, 111, 111, 112, 112, 118, 118, 124, 124, 157, 157, 163, 163, 164, 164, 165, 165, 166, 166, 172, 172, 180, 180, 186, 186, 187, 187, 188, 188, 422, 422, 426, 426, 430, 430, 435, 435, 452, 452, 461, 461, 461, 461, 471, 471], "q = (1/2, 1/2, 0)": [37, 37, 37, 37, 44, 44, 44, 44, 54, 54, 54, 54, 60, 60, 60, 60, 68, 68, 68, 68, 73, 73, 73, 73, 76, 76, 76, 76, 86, 86, 86, 86, 89, 89, 89, 89, 105, 105, 105, 105, 111, 111, 111, 111, 121, 121, 121, 121, 160, 160, 160, 160, 164, 164, 164, 164, 174, 174, 174, 174, 181, 181, 181, 181, 184, 184, 184, 184, 423, 423, 423, 423, 434, 434, 434, 434, 460, 460, 460, 460, 461, 461, 461, 461], "q = (1/2, 1/2, 1/2)": [37, 37, 37, 37, 44, 44, 44, 44, 53, 53, 53, 53, 57, 57, 57, 57, 66, 66, 66, 66, 74, 74, 74, 74, 79, 79, 79, 79, 86, 86, 86, 86, 89, 89, 89, 89, 103, 103, 103, 103, 114, 114, 114, 114, 122, 122, 122, 122, 157, 157, 157, 157, 166, 166, 166, 166, 173, 173, 173, 173, 181, 181, 181, 181, 185, 185, 185, 185, 423, 423, 423, 423, 434, 434, 434, 434, 460, 460, 460, 460, 462, 462, 462, 462]}, "dispersion_cm-1": {"(ζ, 0, 0)": {"ζ = 0": [-18, 0, 0, 0, 17, 31, 32, 34, 40, 40, 40, 46, 48, 49, 51, 53, 54, 57, 61, 62, 65, 65, 67, 73, 73, 76, 77, 80, 82, 87, 89, 91, 92, 93, 96, 99, 100, 102, 103, 103, 106, 107, 109, 114, 115, 118, 125, 126, 154, 158, 159, 162, 165, 165, 167, 168, 169, 171, 172, 174, 179, 182, 182, 182, 194, 196, 198, 202, 419, 429, 430, 431, 431, 431, 432, 435, 442, 442, 452, 454, 468, 469, 471, 476], "ζ = 5/24*": [-18, 10, 14, 15, 28, 32, 35, 35, 40, 43, 45, 47, 48, 49, 50, 52, 55, 57, 60, 62, 64, 67, 69, 73, 74, 75, 77, 80, 84, 88, 89, 90, 90, 92, 92, 98, 98, 99, 103, 105, 106, 107, 110, 111, 113, 120, 123, 126, 154, 156, 160, 161, 165, 165, 168, 168, 169, 170, 171, 173, 178, 181, 183, 184, 195, 196, 197, 201, 420, 427, 430, 431, 431, 432, 432, 435, 443, 443, 451, 453, 468, 469, 471, 475], "ζ = 1/4*": [-18, 8, 17, 17, 32, 33, 35, 36, 40, 44, 45, 48, 49, 49, 49, 52, 55, 57, 59, 62, 64, 67, 69, 74, 74, 75, 77, 80, 84, 87, 89, 90, 90, 91, 91, 97, 98, 98, 103, 104, 106, 108, 110, 110, 113, 119, 124, 126, 154, 156, 160, 160, 165, 166, 168, 168, 169, 170, 170, 173, 178, 181, 184, 184, 195, 196, 197, 200, 420, 426, 430, 431, 431, 432, 432, 434, 443, 444, 451, 452, 468, 469, 471, 475], "ζ = 1/2": [-15, -15, 32, 32, 32, 32, 34, 34, 46, 46, 49, 49, 52, 52, 53, 53, 56, 56, 63, 63, 63, 63, 72, 72, 75, 75, 83, 83, 84, 84, 86, 86, 88, 88, 93, 93, 96, 96, 103, 103, 108, 108, 109, 109, 114, 114, 126, 126, 155, 155, 159, 159, 167, 167, 168, 168, 169, 169, 170, 170, 180, 180, 185, 185, 195, 195, 197, 197, 423, 423, 430, 430, 432, 432, 434, 434, 448, 448, 448, 448, 468, 468, 473, 473]}, "(0, ζ, 0)": {"ζ = 0": [-18, 0, 0, 0, 31, 32, 34, 40, 40, 40, 40, 46, 48, 49, 51, 53, 54, 57, 61, 63, 65, 65, 67, 73, 76, 77, 77, 80, 82, 87, 89, 91, 92, 92, 96, 100, 102, 103, 103, 106, 107, 108, 109, 114, 115, 116, 119, 126, 154, 159, 162, 162, 165, 165, 167, 168, 169, 171, 172, 174, 179, 180, 182, 182, 192, 194, 196, 198, 419, 428, 429, 430, 431, 431, 432, 435, 442, 442, 453, 464, 468, 469, 471, 474], "ζ = 1/4*": [13, 22, 27, 30, 34, 40, 40, 45, 45, 50, 51, 51, 52, 53, 54, 58, 59, 60, 64, 64, 65, 66, 67, 72, 74, 76, 77, 80, 87, 88, 89, 91, 91, 95, 96, 96, 105, 105, 105, 107, 108, 111, 112, 112, 114, 115, 119, 120, 158, 161, 161, 164, 164, 164, 165, 167, 167, 171, 171, 174, 177, 182, 182, 184, 187, 191, 193, 194, 419, 427, 427, 428, 428, 433, 434, 437, 444, 445, 456, 463, 466, 467, 470, 472], "ζ = 1/2": [29, 29, 37, 37, 43, 43, 45, 45, 47, 47, 51, 51, 56, 56, 59, 59, 63, 63, 65, 65, 70, 70, 72, 72, 74, 74, 83, 83, 86, 86, 91, 91, 92, 92, 99, 99, 103, 103, 107, 107, 111, 111, 112, 112, 118, 118, 124, 124, 157, 157, 163, 163, 164, 164, 165, 165, 166, 166, 172, 172, 180, 180, 186, 186, 187, 187, 188, 188, 422, 422, 426, 426, 430, 430, 435, 435, 452, 452, 461, 461, 461, 461, 471, 471]}, "(0, 0, ζ)": {"ζ = 0": [-18, 0, 0, 0, 17, 31, 32, 34, 40, 40, 41, 46, 48, 49, 53, 54, 54, 57, 61, 62, 65, 65, 67, 73, 73, 76, 77, 80, 82, 87, 89, 91, 92, 96, 99, 99, 102, 102, 103, 103, 106, 107, 108, 110, 114, 119, 126, 128, 154, 158, 159, 162, 165, 165, 167, 169, 171, 171, 172, 174, 179, 180, 182, 185, 192, 194, 196, 199, 419, 428, 430, 431, 431, 431, 432, 435, 440, 442, 453, 456, 469, 471, 474, 474], "ζ = 1/4*": [-17, -6, 13, 22, 23, 32, 33, 33, 41, 42, 44, 45, 47, 48, 52, 53, 56, 60, 60, 62, 63, 64, 66, 69, 74, 74, 77, 79, 81, 87, 88, 89, 93, 98, 99, 99, 101, 102, 103, 104, 106, 106, 109, 111, 114, 117, 124, 127, 156, 158, 159, 163, 164, 166, 167, 169, 170, 171, 173, 174, 179, 181, 182, 184, 193, 195, 196, 198, 420, 426, 430, 430, 432, 432, 432, 434, 440, 441, 453, 455, 469, 471, 474, 474], "ζ = 1/2": [-13, -13, 24, 24, 30, 30, 40, 40, 41, 41, 45, 45, 45, 45, 55, 55, 56, 56, 60, 60, 62, 62, 64, 64, 76, 76, 77, 77, 82, 82, 88, 88, 96, 96, 99, 99, 102, 102, 104, 104, 105, 105, 110, 110, 116, 116, 124, 124, 158, 158, 161, 161, 165, 165, 169, 169, 169, 169, 173, 173, 180, 180, 183, 183, 194, 194, 196, 196, 423, 423, 430, 430, 432, 432, 433, 433, 441, 441, 454, 454, 470, 470, 474, 474]}}, "density_of_states": {"bin_width_cm-1": 25, "percent_of_modes": [1, 12, 16, 14, 14, 0, 14, 10, 0, 0, 0, 0, 0, 0, 0, 0, 2, 9, 8, 0], "percent_imaginary": 0.2}, "mean_frequency_cm-1": null, "zero_point_energy_meV_per_atom": null, "vibrational_entropy_J_per_K_mol_atoms": null, "isochoric_heat_capacity_J_per_K_mol_atoms": null}, "ground_state": {"method": "r²SCAN+rVV10", "program": "our DFT code", "energy_above_hull_meV_per_atom": 0, "magnetic_order": "none"}, "notes_on_the_results": {"notes": ["There are imaginary modes at 3 of the 8 wavevectors that were calculated. The lowest calculated mode is 18i cm⁻¹ at Γ. It has 54% of its kinetic energy on S, 32% on Ba and 12% on Ta, and moves the atoms mostly along b. S moves furthest. So the crystal would probably distort at 0 K, unless zero-point motion prevents it. Heat can make such a structure stable, which harmonic phonons can't show.", "The sums over the modes don't count as values, since they need every mode to be real. With every imaginary mode, which is 0.2% of all, taken as a real one of the same size, the sums over the zone give a mean frequency of 169 cm⁻¹, a zero-point energy of 31.3 meV per atom, and at 298 K an entropy of 39.4 and a heat capacity of 23.0 J/(K·mol of atoms). The lowest gap in the spectrum runs from 128 to 154 cm⁻¹."]}, "run_times": {"this_property": ["Our DFT code, r²SCAN+rVV10 single point, 110 runs: from 16 s (28 atoms, 32 k-points) to 57 s (56 atoms, 16 k-points) on 16 vCPUs (AMD EPYC), summing to 67 min.", "Our DFT code, r²SCAN DFPT permittivity and Born charges with their ground state (28 atoms, 24 k-points, further k-points of its own for the field's response): 53 s on 16 vCPUs (AMD EPYC).", "phonopy, phonon spectrum and thermal properties from given force constants (28 atoms): 6 s on 4 vCPUs (AMD EPYC).", "phonopy, phonon density of states from given force constants (28 atoms): 3 s on 4 vCPUs (AMD EPYC).", "phonopy, phonon dispersion from given force constants (28 atoms): 2 s on 4 vCPUs (AMD EPYC).", "Together these used 18 vCPU-hours."]}}